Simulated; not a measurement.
{"film": "amorphous SrTiO₃", "guest": "Hf", "method": "Plane-wave PAW DFT in our DFT code, at Γ, in fixed periodic cells with one added atom of the guest. Many starts were proposed by a learned potential, and r²SCAN found every structure here, with a cutoff of 330 eV, coarse grids and a held total spin. Energies are single points at those structures, with a free spin and the program's search for lower electronic states, in r²SCAN, r²SCAN+rVV10 and PBEsol at 570 eV, and in HSE06 and DD-PBE0 at 510 eV. (The cutoffs are smooth, and the program's warnings quote their upper ends, 10% higher.) Another method may prefer another site, spin or path than r²SCAN's. DD-PBE0 is PBE0 with 1/ε∞ of exact exchange, here 0.26. A full shell with a wide gap was tested for a magnetic state only in r²SCAN. There is no spin–orbit coupling, and no thermal or zero-point term. A cell's highest filled and lowest empty Kohn–Sham levels are given where they lie at the guest, shifted for its images, which can put them outside the gap.", "cells": "The film is modelled by 6 periodic cells, with no surface, which were chosen from 8 for a low energy and a wide gap. First the learned potential PET-MAD-S 1.6 quenched them from the melt at a median rate of about 60 K/ps, with springs to keep hot anions from pairing. r²SCAN, in an earlier build of our DFT code, then aged each by keeping whichever of over 100 local disturbances lowered it, and r²SCAN+rVV10 relaxed it to zero stress. This record uses 2 of them.", "check_against_measurements": "We found no measured energy of solution or charge level to check these against. Ten ions' bonds in silica, two silicate glasses and As₂Se₃ were a mean of 3.7% from those in X-ray absorption, and mostly too long, which missed our mark of 3%. The measured ions have compensating charges nearby, which these lack, and six are in a glass of another composition.", "known_errors": "Cells scatter by a median 0.14 eV, and in 10 trials another seed's first search moved the stablest energy by a mean of 0.15 eV (each about 6% of a typical one), and at worst by 0.65 eV. In cells four times as large, 9 energies at charge +1 moved by a mean of 0.02 eV (about 1%), 16 at +2 by 0.10 eV (2%), and 10 at higher charges by 0.25 eV (5%), and at worst by 0.53 eV. About a tenth of charged sites have a potential that is centred away from the guest, and can be further off. VASP's r²SCAN, at the same structures, differed from 21 energies of solution by a mean of 0.04 eV (1.5%). A search twice as hard found a site over 0.1 eV lower for 16 of 81 charges, and ended that much higher for 3. Real films have rarer and deeper sites, and other defects, than a few small cells do, and their density may differ.", "film_alone": {"atoms_in_a_cell": {"O": 63, "Sr": 21, "Ti": 21}, "density_g_per_cm3": 4.22, "r²SCAN_permittivity_at_Γ_as_a_median_of_three_cells": {"static": 15.32, "optical": 3.8}, "gap_at_Γ_eV": {"r²SCAN": 3.57, "r²SCAN+rVV10": 3.56, "PBEsol": 3.17, "HSE06": 4.8, "DD-PBE0": 5.67}}, "definitions": "An energy of solution is that of moving one atom from its own crystal (hcp Hf, relaxed in each semilocal method on a dense mesh), or from the vacuum, to the lowest site found in a cell. Any electrons go to or from the middle of that method's gap. A real contact sets another Fermi level, and each eV higher adds the charge × 1 eV, so a negative energy needn't mean that the metal dissolves. A charge is the whole cell's, and needn't be the guest's oxidation state. Its images are corrected by Kumagai and Oba's scheme. Charges from 0 to +4 were tried. A learned potential relaxed over 100 starts in a cell, in its voids and its bonds, and at each charge r²SCAN relaxed the lowest few and some others. In cell 1 r²SCAN also started from low sites found there for Mo, Ru and Ti. In cell 2 r²SCAN also started from low sites found there for Mo, Mn, Ru and Zr. The guest replaces no atom, so a slow reaction with the film could end lower. A charge has values only if r²SCAN leaves no loose electron, hole or spin in the film in at least half of the cells, though the film's own bonds may take up or give a pair of electrons. A level under 0 or over the gap lies in a band. Two of the film's atoms count as bonded up to 0.33 Å over their covalent radii's sum, unless both are Si, Ge, B or P and they share two or more N, O or C neighbours. A bond is listed as broken or made only if their distance also changes by over 0.5 Å, and a metal's contacts with metals, Si or Ge aren't listed.", "stablest_charge_at_mid-gap": {"r²SCAN": "+4", "r²SCAN+rVV10": "+4", "PBEsol": "+4", "HSE06": "+4", "DD-PBE0": "+4"}, "its_mean_energy_of_solution_eV": {"from_its_crystal": {"r²SCAN": -6.61, "r²SCAN+rVV10": -6.72, "PBEsol": -6.17}, "from_the_free_atom": {"r²SCAN": -12.98, "r²SCAN+rVV10": -13.4, "PBEsol": -13.23, "HSE06": -13.29, "DD-PBE0": -13.4}}, "references'_moments_μB": {"the_free_atom": 2.0}, "methods_agree_on": {"the_sign_from_its_crystal": true, "the_sign_from_the_free_atom": true}, "by_charge": {"+4": {"mean_from_its_crystal_eV": {"r²SCAN": -6.61, "r²SCAN+rVV10": -6.72, "PBEsol": -6.17}, "mean_from_the_free_atom_eV": {"r²SCAN": -12.98, "r²SCAN+rVV10": -13.4, "PBEsol": -13.23, "HSE06": -13.29, "DD-PBE0": -13.4}, "r²SCAN_lowest_sites": {"cell 1": {"from_its_crystal_eV": -6.47, "charge_correction_in_that_eV": 1.55, "film's_bonds_changed": {"broken": {"Sr–O": 25, "Ti–O": 9}, "made": {"Sr–O": 18, "Ti–O": 11}}, "neighbours_Å": "O 2.07, O 2.07, O 2.12, O 2.13, O 2.17, O 2.20, O 2.27", "guest's_Bader_charge_e": 2.68, "cell's_moment_μB": 0, "atoms_within_3.6_Å_of_the_guest_xyz": "O 1.57 -1.08 -0.80; O 1.01 -0.76 1.64; O -1.27 -0.91 -1.44; O -1.66 -0.68 1.15; O -1.44 1.62 0.11; O 0.16 1.05 -1.93; O 1.01 2.00 0.39; Ti -0.28 2.70 -1.07; Ti -2.20 1.02 1.80; Ti 2.33 -1.84 0.74; Ti -1.78 0.62 -2.44; Sr 0.30 -2.61 -2.23"}, "cell 2": {"from_its_crystal_eV": -6.76, "charge_correction_in_that_eV": 1.3, "film's_bonds_changed": {"broken": {"Ti–O": 24, "Sr–O": 60}, "made": {"Sr–O": 56, "Ti–O": 18}}, "neighbours_Å": "O 2.06, O 2.08, O 2.10, O 2.11, O 2.14, O 2.15", "guest's_Bader_charge_e": 2.7, "cell's_moment_μB": 0, "atoms_within_3.6_Å_of_the_guest_xyz": "O -0.60 -1.96 -0.24; O -1.80 0.49 0.93; O 0.78 -0.60 -1.85; O 0.57 1.37 1.49; O 1.60 -0.89 1.10; O -0.30 1.70 -1.29; Ti 0.34 -2.42 -1.89; Ti 1.79 0.28 2.73; Ti -1.02 2.04 2.41; O -3.20 0.47 -1.37"}}}}, "charges_with_no_value": {"0": "In r²SCAN an electron lies in the film, away from the guest, in most or all of the cells.", "+1": "In r²SCAN an electron lies in the film, away from the guest, in most or all of the cells.", "+2": "In r²SCAN an electron lies in the film, away from the guest, in most or all of the cells.", "+3": "In r²SCAN an electron lies in the film, away from the guest, in most or all of the cells."}, "run_times": ["the guest's starting places, by geometry alone, 2 runs: 5 to 6 s each on 4 vCPUs (AMD EPYC 9755).", "relaxations with a learned potential, and not DFT, 20 runs (106 atoms): 5 to 24 s each on one shared H100.", "relaxations at each charge, in r²SCAN at the searches' cutoff, in our DFT code, 2 runs (106 atoms): 91 to 104 s each on one H100.", "relaxations at each charge, in r²SCAN at the searches' cutoff, in our DFT code, 4 runs (106 atoms): 2 to 227 s each on 4 vCPUs (AMD EPYC, AMD EPYC 9755).", "relaxations of the film with the guest taken out, in r²SCAN at the searches' cutoff, in our DFT code, 4 runs (105 atoms): 163 to 591 s each on 4 vCPUs (AMD EPYC 9755).", "single points in r²SCAN, with the search for lower states, in our DFT code, 3 runs (105 atoms): 97 to 180 s each on 8 vCPUs (AMD EPYC 9755).", "single points in r²SCAN, then r²SCAN+rVV10, then PBEsol, with the search for lower states, in our DFT code, 4 runs (105 to 106 atoms): 117 to 219 s each on 8 vCPUs (AMD EPYC, AMD EPYC 9755).", "single points in HSE06, then DD-PBE0, with the search for lower states, in our DFT code, 2 runs (105 atoms): 17 to 21 s each on one H200.", "single points in HSE06, then DD-PBE0, with the search for lower states, in our DFT code, 2 runs (106 atoms): 17 to 29 s each on one H100.", "the free atom in r²SCAN, in our DFT code (1 atoms): 132 s on 8 vCPUs (AMD EPYC).", "the free atom in r²SCAN+rVV10, in our DFT code (1 atoms): 177 s on 8 vCPUs (AMD EPYC).", "the free atom in PBEsol, in our DFT code (1 atoms): 54 s on 8 vCPUs (AMD EPYC).", "the free atom in HSE06, in our DFT code (1 atoms): 108 s on 8 vCPUs (AMD EPYC).", "the free atom in DD-PBE0, in our DFT code (1 atoms): 175 s on 8 vCPUs (AMD EPYC 9755).", "the guest's own crystal, relaxed in r²SCAN, in our DFT code (2 atoms): 23 s on 8 vCPUs (AMD EPYC).", "the guest's own crystal, relaxed in r²SCAN+rVV10, in our DFT code (2 atoms): 26 s on 8 vCPUs (AMD EPYC).", "the guest's own crystal, relaxed in PBEsol, in our DFT code (2 atoms): 13 s on 8 vCPUs (AMD EPYC)."]}